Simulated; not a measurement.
{"formula": "BaCa", "space_group": "Pmma", "property": "orbital make-up of the electronic states", "method": {"name": "r²SCAN, with Löwdin's projections of the states", "program": "our DFT code", "known_error": "In our tests on 61 crystals, our DFT code and VASP agreed within 0.05 eV on a centre and 1 point on a share nine times in ten, but another choice of orbitals often changes a share by 10 to 60% of itself, and typically moves a centre by 0.1 eV, or by 0.3 for an early metal's d and 0.7 for a metal's p."}, "notes": ["Our DFT code projects the states on free atoms' orbitals, made orthogonal by Löwdin's method, and our own script averages over energy, so counts and shares are approximate."], "caution": "The crystal's structure or ground state is in some doubt; see the notes after the results.", "structure": {"cell": {"a": 6.856, "b": 4.315, "c": 7.366}, "sites": [["Ba", "2e", 0.25, 0, 0.1778], ["Ca", "2f", 0.25, 0.5, 0.6619]], "relaxed_in": "r²SCAN", "starting_structure": "a calculated one from the Alexandria database"}, "values": {"filled_shells": null, "shares_at_the_fermi_level_percent": null}, "ground_state": {"method": "r²SCAN", "program": "our DFT code", "energy_above_hull_meV_per_atom": 0, "magnetic_order": "ferromagnetic"}, "notes_on_the_results": {"notes": ["A run for this analysis departs from the ground state's: the energy differs by over 25 meV per atom. So one of the two isn't converged, or they are in different states. For that reason its figures, which follow, don't count as the crystal's values. Filled states per atom, of the shells that this analysis covers, with their centre, and in brackets their mean energies around the 10% and the 90% mark: Ba 5p, 6.0 electrons at −14.51 eV (−14.65 to −14.38). Energies are from the Fermi level, and states are counted down to −17 eV. A shell may have gaps between its marks, and a little weight in a distant band can pull either one far out.", "A run for this analysis departs from the ground state's: the energy differs by over 25 meV per atom. So one of the two isn't converged, or they are in different states. For that reason its figures, which follow, don't count as the crystal's values. States at the Fermi level, per eV and per atom of each element: Ba 5d 0.919 and Ca 3d 0.305. So the states there are 63% Ba 5d, 21% Ca 3d and 17% in other orbitals. The d shells of Ba and Ca are wide enough to take in part of their neighbours' states, so their shares can be too high. All the states, of both spins, per eV and atom: 0.735 at the Fermi level. Below it they average 1.603 over 0.3 eV and 0.938 over 1.5 eV, and above it 1.288 and 1.593. Averaged over about 0.1 eV, the curve that gives those means has 1.412 at its own Fermi level, so the figures at the Fermi level depend much on how the states are smeared and sampled. Within 1.5 eV of the Fermi level, and averaged over about 0.1 eV, that density is highest (2.36) at +0.40 eV. It is lowest (0.60) at −1.10 eV.", "The remaining notes are on the crystal's structure and ground state.", "DFT often gives a metal weak moments that the real one lacks, so this one's may not be real."]}, "run_times": {"this_property": ["Our DFT code, r²SCAN single point with density of states, 8 runs (4 atoms, 1,350-point k-mesh for the density of states, spin-polarised): from 44 s (200 k-points) to 1.9 min (832 k-points) on 16 vCPUs (AMD EPYC), summing to 11 min.", "Of these, the runs added for the analysis of the shells (methods run: r²SCAN) used 86 vCPU-minutes.", "Of these, the runs added for the analysis of the Fermi level (methods run: r²SCAN) used 87 vCPU-minutes.", "A calculation may also rest on runs that weren't added for it."]}}